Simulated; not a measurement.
{"material": "amorphous LaPO₄ on GaN", "family": "amorphous insulators on GaN and silicon carbide", "design": {"channel": "GaN", "host": "P", "guest": "La", "share": 0.5, "nitrogen": 0}, "what": "band alignment of amorphous LaPO₄ on GaN(0001)", "method": "The line-up is the mean of 10 stacks in r²SCAN, and the insulator's edges are the median of 6 vibrating cells in dielectric-dependent PBE0. All were quenched with the learned potential PET-MAD. The channel's edges are HSE06's, with spin–orbit coupling. The code is our DFT code, but for the channel's lattice and spin–orbit shift and the permittivity, which are VASP's. The interfaces are abrupt, with no interlayer. A stack has a gap if r²SCAN gives it over 0.3 eV at its one k-point. The others are averaged in, and the barriers are unsound if they are the majority. The optical permittivity is from r²SCAN in VASP.", "check_against_measurements": {"summary": "Barriers for holes were compared with 18 photoemission values from three groups, mostly of simple oxides on GaN. A change of insulator within one group's values was 0.63 eV off, against 1.03 eV for predicting no change, but among the metal oxides alone it was hardly better than predicting no change. Barriers for electrons failed the same check (1.6 eV off, no better than no change), and oxynitrides, the interface's own dipole and the other properties are unchecked.", "properties": {"barrier for holes": {"bar": "missed, with an error in a change of 0.63 eV, where 0.5 was allowed and predicting no change gives 1.03", "least_change_taken_as_resolved": "0.65 eV"}}, "failed": {"barrier for electrons": "an error in a change of 1.63 eV, against a bar of 0.50 and 1.60 for predicting no change"}}, "known_limit": "Against 12 measured cases on GaN and SiC, ten of this method's conduction edges were within about 0.8 eV, as often high as low. MgO's was about 3 eV too low, and that of an oxide of Al and Ti 1.5 eV too high. So a change in the barrier for electrons between insulators was no better than predicting none.", "caveats": ["By our own rule, a cell is partly crystallised if its cations' strongest Bragg peak is over half a perfect crystal's. Glassy ones have 0.15 to 0.4 of it, and some lie between.", "The hybrid's gaps of these glasses can miss those of real films by about 2 eV either way. Silica's is 9.9 eV against a measured 8.9 (Afanas'ev and Stesmans, 2000), and MgO's barriers on GaN are 2.3 eV for holes and 0.1 for electrons, against a measured 1.2 and 2.8 (Supardan and colleagues, 2019)."], "against_photoemission": "This very pair wasn't compared. In the check's La₂O₃ on GaN, the barrier for holes is 0.97 eV below one group's measured value. This design may miss by another amount.", "percent_of_stacks_with_a_gap": 100.0, "channel_gap_ev": 3.154, "values": {"electron_barrier_ev": 3.285, "hole_barrier_ev": 1.056, "insulator_gap_ev": 7.495, "density_g_cm3": 4.287, "optical_permittivity": 3.006}, "standard_errors_of_sampling": {"electron_barrier_ev": 0.137, "hole_barrier_ev": 0.147, "insulator_gap_ev": 0.06, "density_g_cm3": 0.056, "optical_permittivity": 0.032}, "partly_crystallised_but_counted_with_the_rest": {"stacks": "0 of 10", "cells_of_the_glass": "0 of 6"}, "definitions": "The barrier for holes is the channel's valence edge less the insulator's, and that for electrons is the insulator's conduction edge less the channel's. By our own rule, the glass's valence edge passes over one filled level for every 20 anions, which in oxides usually puts it 0.2 to 0.7 eV under the highest, and with nitrogen can put it further. Its conduction edge passes over up to as many empty levels that are spread over fewer than ten atoms.", "run_times": ["r²SCAN and HSE06 on the channel's crystal in our DFT code (4 atoms): 11 s on 16 vCPUs (Intel Xeon).", "melt, quench and vibrations of the glass with PET-MAD, 6 runs (102 atoms): 2,076 to 2,611 s each on 4 vCPUs (AMD EPYC).", "r²SCAN relaxation of the glass in our DFT code, 6 runs (102 atoms): 250 to 768 s each on 16 vCPUs (AMD EPYC, Intel Xeon).", "levels of the glass in our DFT code, once with HSE06 and twice with dielectric-dependent PBE0, 6 runs (102 atoms): 249 to 305 s each on 16 vCPUs (AMD EPYC).", "melt and quench of the insulator on the channel with PET-MAD, 10 runs (285 atoms): 824 to 2,531 s each on 16 vCPUs (AMD EPYC, Intel Xeon).", "r²SCAN relaxation of the stack in our DFT code, 10 runs (375 atoms): 431 to 1,050 s each on 16 vCPUs (AMD EPYC, Intel Xeon)."]}